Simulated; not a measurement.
{"formula": "Ag3(NO3)2(N3)", "space_group": "Cmc2_1", "property": "barrier to an ion's migration", "of": {"ion": "Ag", "charge": 1, "mechanism": "vacancy", "path": "the easiest"}, "method": {"name": "r²SCAN in a supercell, on paths from nudged elastic bands in the learned potential PET-MAD", "program": "The DFT code, with UPET 0.3.1 and ASE 3.30 for the paths", "known_error": "For vacancies of singly charged cations in eleven crystals in our tests, plain r²SCAN missed measured barriers by 0.1 eV on average, and at worst by 0.3 eV."}, "notes": ["The barrier is the least energy, above the lowest form of one isolated vacancy, at which the hops that were found join into an endless path. The energy to make the vacancy, its binding to other defects, and zero-point motion are left out.", "The supercell has 84 atoms and repeats every 9.3 Å, with the crystal's lattice held. The vacancy is made by removing Ag⁺, against a uniform background charge, so no polaron goes with it.", "The potential's own figures and the size corrections come from structures that the learned potential PET-MAD relaxed and DFT didn't. The potential was trained on r²SCAN, and has no notion of charge.", "Each energy has its own size correction, for the strain between the defect and its periodic copies, which the potential finds in a cell of 252 atoms.", "An element's sites are numbered in the order in which the structure lists them.", "The search follows a limited number of forms and hops, and can miss a lower path.", "Fixed settings of the search for hops, unless a run says otherwise: BFGS relaxes the defect's forms to 0.015 eV/Å or for 150 steps, whichever comes first. Each hop is first relaxed halfway along, in up to 5 of the roomiest ways past the atoms in between. Only hops that may bear on a barrier, and a few more, get a band, by one of those ways. Another way gets one only if its middle lies below that band's top, so a lower way can be missed. A band starts with 5 to 9 images between its ends, and has springs of 1 eV/Å² and the improved tangent. FIRE moves it to 0.3 eV/Å or for 25 steps, and then, with its top image climbing and looser limits for the others, to 0.04 eV/Å or for 80 steps. A band that passes a resting place is split there. A top image that hasn't settled is then moved on its own, by BFGS. A hop is given up if its ends relax to other places, if over 0.12 eV/Å is left on its top image, or if an atom jumps over 2.2 Å between images. In a larger cell BFGS relaxes each form and saddle to 0.01 eV/Å or for 110 steps, with a saddle kept from moving along its unstable mode, or along its band if none is found. It counts as lost there if its fastest atom's distance to one of its 4 nearest neighbours changes by over 0.3 Å. Any band still running 120 minutes into the search is stopped, and so is any relaxation at 180 minutes.", "Fixed settings of the denser bands in PET-MAD: up to 12 hops that still have no saddle, and may decide the easiest path or the barrier that was asked for, get such bands from two starts, and keep the lower. Those have 7 to 35 images between their ends, whatever number the run has set, and springs of 5 eV/Å². FIRE moves them whole for up to 250 steps, and only then do their top images climb, by BFGS. They are given up 220 minutes into the search, and in this potential the search's other two limits on time are 180 minutes longer than usual.", "Fixed settings of DFT's correction of a hop: it takes up to 10 quasi-Newton steps, which start from the potential's force constants and move no atom over 0.2 Å. They end once the next is predicted to change the energy by under 0.02 eV, or 0.06 after the last that is allowed, and that change is added. A saddle whose first forces reach 0.15 eV/Å (rms) is also tested by a step off it, if any step is left.", "The remaining notes are on the crystal's structure and ground state.", "r²SCAN makes azides too stable beside N₂. So an azide can seem stable though the real one would release energy by giving off N₂.", "r²SCAN puts Cu's and Ag's filled d levels too high, so such a compound's gap is typically 0.8 to 1.5 eV too narrow, and can close."], "values": {"barrier_eV": 0.35, "path_crosses_the_crystal": "along b", "hops_calculated_in_DFT": [{"between": "Ag2 and Ag1", "length_Å": 3.42, "saddle_above_the_lowest_form_eV": 0.19}, {"between": "Ag2 and Ag1", "length_Å": 3.56, "saddle_above_the_lowest_form_eV": 0.35}, {"between": "Ag2 and Ag2", "length_Å": 4.17, "direction": "along ⟨120⟩", "saddle_above_the_lowest_form_eV": 0.5}], "energy_above_the_lowest_form_eV": {"Ag2": 0.0, "Ag1": 0.01}, "neighbours_of_the_moving_ion": {"at_the_limiting_saddle": "2 N at 2.16 to 2.52 Å and 2 O at 2.43 to 2.48 Å", "nearest_other_atom_there": "N at 2.77 Å", "nearest_N_there_had_they_not_moved": "1.84 to 2.60 Å", "nearest_N_when_it_is_on_its_lattice_site": "2 at 2.23 to 2.32 Å"}, "size_correction_in_the_barrier_eV": 0.01, "by_the_learned_potential_alone": {"barrier_eV": 0.37, "energies_along_the_limiting_hop_without_size_correction_eV": [0.03, 0.1, 0.2, 0.31, 0.38, 0.29, 0.16, 0.06, 0.0], "limiting_hop_bows_by_Å": 0.4}}, "structure": {"cell": {"a": 13.205, "b": 5.857, "c": 9.278}, "sites": [["Ag", "4a", 0, 0.0774, 0], ["Ag", "8b", 0.1374, 0.4087, 0.4387], ["N", "4a", 0, 0.2939, 0.5876], ["N", "4a", 0, 0.3234, 0.713], ["N", "4a", 0, 0.3585, 0.8378], ["N", "8b", 0.1979, 0.1288, 0.1697], ["O", "8b", 0.1122, 0.1676, 0.2238], ["O", "8b", 0.2016, 0.0614, 0.0399], ["O", "8b", 0.2235, 0.3416, 0.7399]], "relaxed_in": "r²SCAN", "starting_structure": "a measured one from the Crystallography Open Database"}, "ground_state": {"method": "r²SCAN", "program": "dft", "energy_above_hull_meV_per_atom": 168, "magnetic_order": "none"}, "notes_on_the_results": {"notes": ["As the potential relaxes it, without DFT, the vacancy is lowest at Ag1. It is 0.01 eV higher at Ag2.", "On the potential's vacancy and saddle, r²SCAN found forces of 0.14 eV/Å (rms). Relaxing them in r²SCAN moved atoms by up to 0.12 Å. That took 1 step for the vacancy and 1 step for the saddle.", "Of 14 candidate hops, the potential has a finished band for 9. With no correction for the cell's size, it has the limiting hop's top at 0.38 eV. The lowest hops that this calculation left to the potential are one from Ag2 to Ag1, of 4.82 Å, with its top at 0.45 eV; one from Ag2 to Ag2, of 3.63 Å along a, at 0.45 eV; one from Ag2 to Ag1, of 4.86 Å, at 0.73 eV. Those with no finished band include one from Ag1 to Ag1, of 4.73 Å in the bc plane, whose roughly relaxed middle lies at 1.14 eV.", "By the potential alone, on structures that it relaxed and with its size corrections, joining hops into one network in the ab plane takes 0.04 eV more than its own easiest path.", "Joining hops into one network in all three directions takes 0.85 eV without a size correction, by a calculation that rests partly on structures which only the potential relaxed.", "In the supercell the potential has 0.38 eV for the saddle that limits its own easiest path, and on the same structures, with no atom moved, a second potential, PET-OMat, has 0.35 eV."]}, "run_times": {"this_property": ["The learned potential PET-MAD, relaxations and nudged elastic bands for a vacancy's hops, then single points of the smaller cell in PET-OMat (83 atoms, at least 9 paths, minima and saddles relaxed again with 251 atoms): 48 min on 16 vCPUs (AMD EPYC).", "The learned potential PET-MAD, finite-difference Hessian to precondition DFT's steps, 5 runs (83 atoms): 53 to 63 s each on 4 vCPUs (Intel Xeon), summing to 4.9 min.", "r²SCAN single point, 11 runs (83 atoms, 1 k-point, charged cell): 16 to 25 s each on 4 vCPUs (AMD EPYC), summing to 3.3 min.", "Together these used 13 vCPU-hours."]}}